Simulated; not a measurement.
{"formula": "Bi2MnS4", "space_group": "C2/m", "property": "magnetic ground state among collinear orders", "method": {"name": "r²SCAN", "program": "dft", "known_error": "On insulators without a U in our tests, it told rightly whether a magnet has a net moment or is an antiferromagnet in 124 of 135, missed measured ordered moments by 0.4 μB on average, and gave an order to 9 of 22 that really have none. Its competing phases and elements may have used one too. Put on one zero, their energies agreed within 0.13 meV per atom in nine of ten, but about one magnetic run in fifty ended in another state."}, "notes": ["The moments are spins alone, and a site's is that within a sphere whose radius is about 0.4 of its atom's shortest bond.", "A label such as Mn1 counts that element's sites, in the structure's order.", "The values with spin–orbit coupling rest on a further run, with no atom moved and the spins started along c. All the others leave it out.", "Without spin–orbit coupling, the gap in r²SCAN of a compound of Pb, Bi or Po can be far wider than the real one, as it is in PbTe and Bi₂Te₃.", "With spin–orbit coupling a gap in r²SCAN is usually too narrow, so it needn't be nearer the real one than the gap without."], "caution": "Some of these results are doubtful; see the notes after them.", "structure": {"cell": {"a": 12.699, "b": 3.924, "c": 14.888, "beta": 115.04}, "sites": [["Bi", "4i", 0.2189, 0, 0.3694], ["Bi", "4i", 0.3507, 0, 0.1378], ["Mn", "2a", 0, 0, 0], ["Mn", "2c", 0, 0, 0.5], ["S", "4i", 0.0096, 0, 0.1699], ["S", "4i", 0.165, 0, 0.6754], ["S", "4i", 0.3436, 0, 0.9595], ["S", "4i", 0.3954, 0, 0.5493]], "relaxed_in": "r²SCAN", "starting_structure": "a calculated one from the Open Quantum Materials Database"}, "values": {"magnetic_order": "antiferromagnetic", "kind_of_order_is_decided_in_this_method": true, "net_moment_μB_per_formula_unit": 0.0, "site_moments_μB": {"Mn1": [4.29, -4.29], "Mn2": [4.34, -4.34]}, "with_spin_orbit": {"sizes_of_spin_moments_μB": {"Mn": 4.3}}, "without_it_on_the_same_k_points": {"sizes_of_spin_moments_μB": {"Mn": 4.32}}, "list_of_orders": [{"order": "the ground state's order (spins opposed in all of the Mn1–Mn1 pairs at 3.92 Å, all of the Mn2–Mn2 pairs at 3.92 Å, half of the Mn1–Mn1 pairs at 6.65 Å and none of the Mn1–Mn2 pairs at 7.45 Å)", "energy_meV_per_magnetic_atom": -13.5}, {"order": "spins opposed in all of the Mn1–Mn1 pairs at 3.92 Å, all of the Mn2–Mn2 pairs at 3.92 Å, half of the Mn1–Mn1 pairs at 6.65 Å and half of the Mn1–Mn2 pairs at 7.45 Å", "energy_meV_per_magnetic_atom": -12.6}, {"order": "spins opposed in none of the Mn1–Mn1 pairs at 3.92 Å, all of the Mn2–Mn2 pairs at 3.92 Å, all of the Mn1–Mn1 pairs at 6.65 Å and half of the Mn1–Mn2 pairs at 7.45 Å", "energy_meV_per_magnetic_atom": -12.5}, {"order": "parallel spins", "energy_meV_per_magnetic_atom": 0}]}, "ground_state": {"method": "r²SCAN", "program": "dft", "energy_above_hull_meV_per_atom": 4}, "notes_on_the_results": {"notes": ["By their coarse meshes of k-points, the list's energies can be several meV off.", "Spins are opposed in all of the Mn1–Mn1 pairs at 3.92 Å and in all of the Mn2–Mn2 pairs at 3.92 Å. The spins form alternating (110) layers, 3.7 Å apart.", "This is the lowest state found from 12 collinear starts. The list's distances and energies, per Mn, are from rougher runs with fewer k-points, on the structure relaxed from parallel spins. With the two compared states relaxed and with the full k-points, this state lies 13.6 meV per Mn below parallel spins. The list leaves out further states, from −12.1 up.", "In its magnetic order, a distortion shifts atoms by up to 0.01 Å, which is averaged out in the structure that is given.", "The ground state's band edges weren't searched for again with spin–orbit coupling, so its gap with that may be too wide."]}}